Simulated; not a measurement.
{"formula": "La2Au4Al3Ge", "space_group": "P-4m2", "property": "plasma frequency and Fermi velocity", "method": {"name": "r²SCAN", "program": "The DFT code and BoltzTraP2 26.3.1", "known_error": "In our tests on 28 metals, its plasma frequencies missed the measured ones by 13% in the median and were mostly too high, most of all in the magnets Fe and FeSn, at 1.7 and 2.6 times the measured."}, "notes": ["BoltzTraP2 interpolated the bands from 654 irreducible k-points. The sums over the Fermi surface are at 300 K, without spin–orbit coupling. The plasma frequency is Drude's, unscreened. All electrons are taken to have one mean free path λ, which isn't calculated. Correlations that make electrons heavier are left out."], "structure": {"cell": {"a": 4.477, "c": 10.402}, "sites": [["La", "2g", 0, 0.5, 0.2525], ["Au", "1a", 0, 0, 0], ["Au", "1b", 0.5, 0.5, 0], ["Au", "2g", 0, 0.5, 0.6305], ["Al", "1c", 0.5, 0.5, 0.5], ["Al", "2g", 0, 0.5, 0.874], ["Ge", "1d", 0, 0, 0.5]], "relaxed_in": "r²SCAN", "starting_structure": "a calculated one from the Alexandria database"}, "values": {"plasma_frequency_eV": 4.75, "rms_fermi_velocity_1e5_m_per_s": 6.05, "resistivity_times_mean_free_path_1e-16_ohm_m2": 14.0, "lowest_plasma_frequency_eV": 3.19, "highest_plasma_frequency_eV": 5.36, "resistivity_times_mean_free_path_along_best_axis_1e-16_ohm_m2": 11.4, "resistivity_times_mean_free_path_along_worst_axis_1e-16_ohm_m2": 26.6}, "ground_state": {"method": "r²SCAN", "program": "dft", "energy_above_hull_meV_per_atom": 38, "magnetic_order": "none"}, "notes_on_the_results": {"notes": ["The plasma frequency is 5.36 eV in the ab plane and 3.19 along c, with a root mean square of 4.75. On their own k-mesh, these sums have 0.49 states per eV and atom at the Fermi level.", "The resistivity times λ is 11.4 × 10⁻¹⁶ Ω m² in the ab plane and 26.6 along c, with a harmonic mean of 14.0."]}, "run_times": {"this_property": ["r²SCAN single point with band energies (10 atoms, 256 k-points, bands at 50 k-points): 26 s on 4 vCPUs (AMD EPYC).", "r²SCAN single point with band energies, 6 runs (10 atoms, 256 k-points): from 13 s (bands at 105 k-points) to 41 s (bands at 320 k-points) on 16 vCPUs (AMD EPYC), summing to 2.8 min.", "BoltzTraP2, band interpolation and Boltzmann transport, 4 runs (10 atoms, 6 bands): from 6 s (50 irreducible k-points) to 10 s (654 irreducible k-points) on 4 vCPUs (AMD EPYC), summing to 30 s.", "Together these used 49 vCPU-minutes."]}}